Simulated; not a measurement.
{"material": "CuZn(110) on Ga₂O₃(01−12) (corundum structure)", "family": "metal films on oxides and halides", "design": {"metal": "CuZn(110)", "substrate": "alpha-Ga2O3(01-12)"}, "interface": "CuZn(110) on Ga₂O₃(01−12) (corundum structure)", "metal_structure": "caesium chloride", "model": "A clean film on a clean face, at 0 K. It is strained to a common cell with at least six of its atoms to a layer, and never to a smaller one or a multiple of that, even where the two lattices match, so it usually meets the face at many different sites. The work of adhesion is the work to part them, or twice the metal's surface energy if that is less. The contact angle follows from it by the Young–Dupré equation.", "method": "r²SCAN+rVV10 with PAW at 450 eV, in the DFT code. The learned potential PET-MAD searched for the face's reconstruction and the film's placing, and DFT relaxed the lowest that it found, with the ceramic's lower half held and the film's outer layers rigid. There is no dipole correction. Each material's crystal and surface energy, and an insulator's band edges, were calculated once beforehand, and aren't among this design's timed runs.", "check_against_measurements": {"summary": "The work of adhesion was compared with published wetting, mostly read at second hand (Harding 1970, Ogino 1973, Li 1992, Gladkikh 2015, and others). Nearly all is of liquid drops, whose works were divided by 0.78, the median ratio of the liquids' measured tensions to the calculated surface energies. On 46 pairs, changes were 0.73 J/m² off, against 0.84 for predicting none, but changes of substrate alone were no better than predicting none, and Fe, Co and Ni on silica came out about 1 J/m² too low. So the least change is supported only for a change of metal. A single contact angle, fitted to all pairs, does better, at 0.60. Pairs that reacted in the laboratory were left out, though some are allowed here, such as Ti on MgO. The angle was not scored, and the height and the barrier are unchecked. Three pairs that were found later, on Y₂O₃ and BaTiO₃, were missed by 0.4 to 0.6 J/m², and leave those figures nearly as they are. Only 16 of the listed crystals were compared, so the rest are unchecked, as are films of Sb, Bi and compounds.", "properties": {"work of adhesion": {"bar": "missed, with an error in a change of 0.73 J/m² where at most 0.45 was allowed, and 73% of signs right where 80% were needed", "least_change_taken_as_resolved": "0.8 J/m²"}}, "failed": {"a work of adhesion's change between two substrates": "an error in a change of 0.68 J/m², against a bar of 0.45 and 0.60 for predicting no change"}}, "known_limit": "The work to part is the strained film's, while the metal's surface energy is the unstrained one. The contact angle, the cap on the work of adhesion and any interface energy therefore mix the two, and may be biased where the strain changes the film's area by over 5%, as it does in this cell. The size of that bias wasn't calculated.", "warnings": ["The film is perfectly ordered, and none of its elements is let gather at a face. Its contact angle is only formal."], "work_of_adhesion_J_per_m2": 1.36, "work_to_part_J_per_m2": 1.36, "work_to_part_before_sides_relax_J_per_m2": 2.05, "work_to_part_by_PET_MAD_J_per_m2": 1.1, "given_back_as_sides_relax_J_per_m2": {"film": 0.17, "ceramic": 0.53}, "contact_angle_degrees": 99, "metal_surface_energy_J_per_m2": 1.61, "ceramic_surface_energy_mean_of_both_faces_J_per_m2": 1.77, "first_layer_above_highest_ceramic_atom_angstrom": 1.75, "first_layer_to_nearest_ceramic_atom": {"Cu–O": {"least_angstrom": 2.06, "mean_angstrom": 2.6, "film_atoms": 6, "film_atoms_near_the_least": 3, "near_means_within_angstrom": 0.35}, "Cu–Ga": {"least_angstrom": 2.45, "mean_angstrom": 2.64, "film_atoms": 6, "film_atoms_near_the_least": 5, "near_means_within_angstrom": 0.35}, "Zn–O": {"least_angstrom": 2.0, "mean_angstrom": 2.22, "film_atoms": 6, "film_atoms_near_the_least": 5, "near_means_within_angstrom": 0.35}, "Zn–Ga": {"least_angstrom": 2.47, "mean_angstrom": 2.82, "film_atoms": 6, "film_atoms_near_the_least": 4, "near_means_within_angstrom": 0.35}}, "in_the_top_angstrom_of_a_cell_of_the_bare_face": "4 O and 2 Ga", "area_angstrom2": 79.3, "film_principal_strains": [0.0551, 0.0482], "angle_as_laid_between_film_shortest_in_plane_bond_and_face_shortest_repeat_degrees": 19.6, "k_mesh": [5, 2, 1], "electron_barrier_with_HSE06_edges_eV": 1.21, "ceramic_HSE06_gap_on_its_mesh_eV": 4.76, "barrier_range_over_the_middle_atoms_eV": 0.3, "barrier_definition": "The bulk's HSE06 conduction edge, lined up on the electrostatic potential at the slab's middle atoms, less the slab's r²SCAN+rVV10 Fermi level. The range is the span of those atoms' line-ups. That span is between single sites of a thin, relaxed slab, and isn't the mean's error. In 173 test designs the innermost atoms alone moved the mean by at most about 0.25 eV.", "bulk_HSE06_and_r2SCAN_edges_seconds_on_16_CPUs": 32, "crystals": ["CuZn is indexed in Pm-3m, with a = 2.906 Å, as DFT relaxed it. It started from the Crystallography Open Database's entry 9008814, which PET-MAD relaxed first."], "structure_relaxed_by_PET_MAD": {"cell_angstrom": [[0.0, 5.311, 0.0], [-14.923, 0.0, 0.0], [0.0, 0.0, 28.448]], "elements": ["O", "O", "O", "O", "O", "O", "Ga", "Ga", "Ga", "Ga", "Ga", "Ga", "O", "O", "O", "O", "O", "O", "Ga", "Ga", "Ga", "Ga", "Ga", "Ga", "O", "O", "O", "O", "O", "O", "O", "O", "O", "O", "O", "O", "Ga", "Ga", "Ga", "Ga", "Ga", "Ga", "O", "O", "O", "O", "O", "O", "Ga", "Ga", "Ga", "Ga", "Ga", "Ga", "O", "O", "O", "O", "O", "O", "O", "O", "O", "O", "O", "O", "Ga", "Ga", "Ga", "Ga", "Ga", "Ga", "O", "O", "O", "O", "O", "O", "Ga", "Ga", "Ga", "Ga", "Ga", "Ga", "O", "O", "O", "O", "O", "O", "Zn", "Zn", "Zn", "Zn", "Zn", "Zn", "Cu", "Cu", "Cu", "Cu", "Cu", "Cu", "Zn", "Zn", "Zn", "Zn", "Zn", "Zn", "Cu", "Cu", "Cu", "Cu", "Cu", "Cu", "Zn", "Zn", "Zn", "Zn", "Zn", "Zn", "Cu", "Cu", "Cu", "Cu", "Cu", "Cu", "Zn", "Zn", "Zn", "Zn", "Zn", "Zn", "Cu", "Cu", "Cu", "Cu", "Cu", "Cu"], "positions_angstrom": [[-8.204, 4.218, 5.5], [-3.229, 4.218, 5.5], [-13.178, 4.218, 5.5], [-9.21, 1.563, 5.5], [-4.236, 1.563, 5.5], [-14.185, 1.563, 5.5], [-7.628, 0.678, 5.912], [-2.653, 0.678, 5.912], [-12.602, 0.678, 5.912], [-9.786, 3.334, 5.912], [-4.812, 3.334, 5.912], [-14.761, 3.334, 5.912], [-5.939, 4.802, 6.48], [-0.965, 4.802, 6.48], [-10.914, 4.802, 6.48], [-6.5, 2.147, 6.481], [-1.526, 2.147, 6.481], [-11.475, 2.147, 6.481], [-7.426, 3.638, 7.292], [-2.451, 3.638, 7.292], [-12.4, 3.638, 7.292], [-9.988, 0.983, 7.292], [-5.014, 0.983, 7.292], [-0.039, 0.983, 7.292], [-8.238, 0.244, 7.727], [-3.264, 0.244, 7.727], [-13.213, 0.244, 7.727], [-9.175, 2.899, 7.727], [-4.201, 2.899, 7.727], [-14.15, 2.899, 7.727], [-5.742, 1.14, 9.079], [-0.768, 1.14, 9.079], [-10.716, 1.14, 9.079], [-6.696, 3.795, 9.079], [-1.721, 3.795, 9.079], [-11.67, 3.795, 9.079], [-9.947, 3.031, 9.455], [-4.972, 3.031, 9.455], [-14.921, 3.031, 9.455], [-7.466, 0.375, 9.455], [-2.491, 0.375, 9.455], [-12.44, 0.375, 9.455], [-8.438, 1.841, 10.206], [-3.464, 1.841, 10.206], [-13.413, 1.841, 10.206], [-8.972, 4.496, 10.206], [-3.998, 4.496, 10.206], [-13.947, 4.496, 10.206], [-9.949, 0.642, 10.937], [-4.967, 0.665, 10.952], [-14.92, 0.652, 10.958], [-7.451, 3.315, 10.93], [-2.48, 3.313, 10.951], [-12.457, 3.309, 10.935], [-5.735, 2.558, 11.322], [-0.752, 2.532, 11.324], [-10.736, 2.514, 11.279], [-6.706, 5.209, 11.32], [-1.718, 5.204, 11.334], [-11.663, 5.172, 11.344], [-8.26, 3.447, 12.7], [-3.196, 3.48, 12.741], [-13.17, 3.386, 12.748], [-9.192, 0.832, 12.78], [-4.236, 0.846, 12.747], [-14.156, 0.764, 12.768], [-7.442, 0.102, 13.066], [-2.498, 0.083, 13.072], [-12.422, 0.004, 13.093], [-9.98, 2.675, 12.977], [-4.932, 2.758, 13.054], [0.002, 2.64, 13.076], [-5.956, 4.203, 13.828], [-0.937, 4.104, 13.896], [-10.873, 4.085, 13.878], [-6.492, 1.558, 13.87], [-1.467, 1.502, 13.906], [-11.386, 1.462, 13.877], [-7.525, 3.059, 14.464], [-2.463, 3.046, 14.661], [-12.408, 2.938, 14.577], [-9.891, 0.304, 14.681], [-4.987, 0.419, 14.64], [-14.886, 0.252, 14.68], [-8.16, 4.823, 14.936], [-3.223, 4.952, 14.894], [-13.143, 4.741, 14.933], [-9.006, 2.141, 15.284], [-4.27, 2.349, 14.954], [-14.071, 2.046, 15.082], [-10.43, 5.662, 17.115], [-7.783, 7.177, 16.93], [-12.742, 9.75, 16.876], [-17.657, 5.556, 16.739], [-15.221, 7.445, 16.778], [-20.02, 8.578, 16.608], [-10.447, 8.321, 16.769], [-7.399, 4.568, 16.844], [-12.674, 7.141, 16.917], [-17.478, 8.182, 17.168], [-15.346, 4.768, 17.127], [-20.242, 5.952, 17.075], [-11.437, 7.294, 18.946], [-8.962, 9.126, 18.777], [-13.902, 5.792, 18.847], [-18.976, 7.198, 18.883], [-16.456, 9.148, 19.068], [-21.544, 5.585, 19.009], [-9.004, 6.48, 18.954], [-21.394, 8.288, 18.745], [-11.447, 4.534, 18.998], [-16.462, 6.448, 18.84], [-13.972, 8.437, 18.784], [-18.961, 4.489, 18.727], [-10.296, 5.644, 20.893], [-7.809, 7.414, 20.893], [-12.783, 9.184, 20.893], [-17.758, 5.644, 20.893], [-15.27, 7.414, 20.893], [-20.245, 9.184, 20.893], [-10.296, 8.299, 20.893], [-7.808, 4.758, 20.893], [-12.783, 6.529, 20.893], [-17.757, 8.299, 20.893], [-15.27, 4.758, 20.893], [-20.245, 6.529, 20.893], [-11.539, 7.414, 22.948], [-9.052, 9.184, 22.948], [-14.027, 5.644, 22.948], [-19.001, 7.414, 22.948], [-16.514, 9.184, 22.948], [-21.488, 5.644, 22.948], [-9.052, 6.529, 22.948], [-21.488, 8.299, 22.948], [-11.539, 4.758, 22.948], [-16.514, 6.529, 22.948], [-14.027, 8.299, 22.948], [-19.001, 4.758, 22.948]]}, "structure_relaxed_by_DFT": {"cell_angstrom": [[0.0, 5.311, 0.0], [-14.923, 0.0, 0.0], [0.0, 0.0, 28.448]], "elements": ["O", "O", "O", "O", "O", "O", "Ga", "Ga", "Ga", "Ga", "Ga", "Ga", "O", "O", "O", "O", "O", "O", "Ga", "Ga", "Ga", "Ga", "Ga", "Ga", "O", "O", "O", "O", "O", "O", "O", "O", "O", "O", "O", "O", "Ga", "Ga", "Ga", "Ga", "Ga", "Ga", "O", "O", "O", "O", "O", "O", "Ga", "Ga", "Ga", "Ga", "Ga", "Ga", "O", "O", "O", "O", "O", "O", "O", "O", "O", "O", "O", "O", "Ga", "Ga", "Ga", "Ga", "Ga", "Ga", "O", "O", "O", "O", "O", "O", "Ga", "Ga", "Ga", "Ga", "Ga", "Ga", "O", "O", "O", "O", "O", "O", "Zn", "Zn", "Zn", "Zn", "Zn", "Zn", "Cu", "Cu", "Cu", "Cu", "Cu", "Cu", "Zn", "Zn", "Zn", "Zn", "Zn", "Zn", "Cu", "Cu", "Cu", "Cu", "Cu", "Cu", "Zn", "Zn", "Zn", "Zn", "Zn", "Zn", "Cu", "Cu", "Cu", "Cu", "Cu", "Cu", "Zn", "Zn", "Zn", "Zn", "Zn", "Zn", "Cu", "Cu", "Cu", "Cu", "Cu", "Cu"], "positions_angstrom": [[-8.204, 4.218, 5.5], [-3.229, 4.218, 5.5], [-13.178, 4.218, 5.5], [-9.21, 1.563, 5.5], [-4.236, 1.563, 5.5], [-14.185, 1.563, 5.5], [-7.628, 0.678, 5.912], [-2.653, 0.678, 5.912], [-12.602, 0.678, 5.912], [-9.786, 3.334, 5.912], [-4.812, 3.334, 5.912], [-14.761, 3.334, 5.912], [-5.939, 4.802, 6.48], [-0.965, 4.802, 6.48], [-10.914, 4.802, 6.48], [-6.5, 2.147, 6.481], [-1.526, 2.147, 6.481], [-11.475, 2.147, 6.481], [-7.426, 3.638, 7.292], [-2.451, 3.638, 7.292], [-12.4, 3.638, 7.292], [-9.988, 0.983, 7.292], [-5.014, 0.983, 7.292], [-0.039, 0.983, 7.292], [-8.238, 0.244, 7.727], [-3.264, 0.244, 7.727], [-13.213, 0.244, 7.727], [-9.175, 2.899, 7.727], [-4.201, 2.899, 7.727], [-14.15, 2.899, 7.727], [-5.742, 1.14, 9.079], [-0.768, 1.14, 9.079], [-10.716, 1.14, 9.079], [-6.696, 3.795, 9.079], [-1.721, 3.795, 9.079], [-11.67, 3.795, 9.079], [-9.947, 3.031, 9.455], [-4.972, 3.031, 9.455], [-14.921, 3.031, 9.455], [-7.466, 0.375, 9.455], [-2.491, 0.375, 9.455], [-12.44, 0.375, 9.455], [-8.438, 1.841, 10.206], [-3.464, 1.841, 10.206], [-13.413, 1.841, 10.206], [-8.972, 4.496, 10.206], [-3.998, 4.496, 10.206], [-13.947, 4.496, 10.206], [-9.947, 0.642, 10.959], [-4.966, 0.661, 10.966], [-14.915, 0.648, 10.971], [-7.455, 3.311, 10.943], [-2.479, 3.31, 10.964], [-12.447, 3.302, 10.955], [-5.73, 2.562, 11.298], [-0.749, 2.538, 11.304], [-10.719, 2.526, 11.281], [-6.707, 5.214, 11.299], [-1.722, 5.208, 11.308], [-11.671, 5.18, 11.317], [-8.248, 3.452, 12.682], [-3.205, 3.493, 12.721], [-13.171, 3.397, 12.732], [-9.192, 0.826, 12.742], [-4.224, 0.854, 12.725], [-14.153, 0.768, 12.738], [-7.446, 0.108, 13.059], [-2.491, 0.084, 13.066], [-12.42, 0.002, 13.088], [-9.959, 2.666, 13.016], [-4.928, 2.751, 13.052], [0.009, 2.649, 13.075], [-5.944, 4.213, 13.79], [-0.946, 4.131, 13.854], [-10.88, 4.105, 13.849], [-6.477, 1.566, 13.828], [-1.482, 1.523, 13.855], [-11.401, 1.468, 13.843], [-7.497, 3.071, 14.454], [-2.458, 3.056, 14.653], [-12.401, 2.939, 14.588], [-9.9, 0.313, 14.681], [-4.982, 0.416, 14.632], [-14.892, 0.266, 14.66], [-8.157, 4.851, 14.878], [-3.211, 4.97, 14.878], [-13.153, 4.764, 14.904], [-9.056, 2.178, 15.139], [-4.269, 2.363, 14.933], [-14.118, 2.079, 15.012], [-10.447, 5.657, 17.087], [-7.837, 7.236, 16.888], [-12.802, 9.73, 16.852], [-17.706, 5.584, 16.738], [-15.27, 7.437, 16.739], [-20.086, 8.571, 16.589], [-10.482, 8.316, 16.784], [-7.451, 4.6, 16.792], [-12.703, 7.127, 16.899], [-17.532, 8.216, 17.138], [-15.397, 4.745, 17.072], [-20.27, 5.939, 17.044], [-11.48, 7.345, 18.913], [-9.021, 9.162, 18.73], [-13.94, 5.812, 18.772], [-19.031, 7.213, 18.816], [-16.489, 9.159, 19.022], [-21.608, 5.648, 18.949], [-9.062, 6.543, 18.898], [-21.45, 8.337, 18.731], [-11.523, 4.612, 18.962], [-16.491, 6.456, 18.813], [-14.022, 8.456, 18.75], [-18.99, 4.491, 18.707], [-10.314, 5.641, 20.818], [-7.827, 7.412, 20.818], [-12.801, 9.182, 20.818], [-17.776, 5.641, 20.818], [-15.288, 7.412, 20.818], [-20.263, 9.182, 20.818], [-10.314, 8.297, 20.818], [-7.827, 4.756, 20.818], [-12.801, 6.527, 20.818], [-17.776, 8.297, 20.818], [-15.288, 4.756, 20.818], [-20.263, 6.527, 20.818], [-11.558, 7.412, 22.873], [-9.07, 9.182, 22.873], [-14.045, 5.641, 22.873], [-19.019, 7.412, 22.873], [-16.532, 9.182, 22.873], [-21.506, 5.641, 22.873], [-9.07, 6.527, 22.874], [-21.506, 8.297, 22.874], [-11.558, 4.756, 22.874], [-16.532, 6.527, 22.874], [-14.045, 8.297, 22.874], [-19.019, 4.756, 22.874]]}, "notes_on_the_results": {"warnings": ["The ceramic's top, from which the height is taken, is at its highest O, and 0.23 Å above the bare face's. Of the atoms in its outer 1 Å, 2 of 12 O have risen by 0.11 to 0.23 Å, 4 of 6 Ga have risen by 0.14 to 0.19 Å and 1 of 12 O has sunk by 0.14 Å. The rest have kept their heights within 0.1 Å."]}, "run_times": ["search of a film's placings with PET-MAD (138 atoms): 107 s on 16 vCPUs (AMD EPYC).", "r²SCAN+rVV10 relaxation of a slab, 5 runs (48 to 138 atoms): 77 to 633 s each on 16 vCPUs (AMD EPYC, Intel Xeon).", "r²SCAN+rVV10 levels of a slab (138 atoms): 104 s on 16 vCPUs (AMD EPYC)."]}